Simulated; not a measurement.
{"series": "Binding of NH₃, to give M(II) with 1 × ammonia, at a net charge of +2", "what_changes": "the element M", "about": "These values are gathered from the members' own records, and the series may have further members that aren't given here. A pair of members is compared in the methods that have both. The methods disagree on it if two put it in opposite orders, each by more than any stated margin, and it's otherwise too close to tell if one is within that margin. Signs are counted likewise. A percentage is null where the mean size is within the margin. Agreement between methods doesn't show that they're right.", "quantities": [{"quantity": "log₁₀ K of binding, with 12 outer waters", "methods_and_checks": ["Single points in def2-TZVPD and SMD water, with any CCSD(T) in a local approximation (DLPNO) and near its basis limit, on B3LYP-D4's structures and vibrations of the lowest forms that a learned potential proposed, at 25 °C. Any CCSD(T) has ωB97M-V's outer waters. All methods share their arrangements, which scatter by about 6 kJ/mol a solute, so small differences between members may be chance. Against 553 binding constants that were measured, or follow from measured constants, ωB97M-V's values with 12 outer waters were 2.5 powers of ten off on average (50% of their mean size), with a mean error of +1.8. The other methods' average misses were: PBE0-D3(BJ) 3.3, r²SCAN-D4 2.9, CCSD(T) 2.5 (on 131). Between like-charged cases that differ only in the ion or the ligand, the 2741 changes were off by 67% of their measured mean size, and 92% of the 1754 of a power of ten or more had the right sign. Within one oxidation state, the 2708 changes were off by 67% of their measured mean size, and 92% of the 1736 of a power of ten or more had the right sign. The check of ωB97M-V, whose marks were 2 powers of ten, 50% and 85%, was missed."], "members": [{"member": "Mg", "note": "[Mg(H₂O)₆]²⁺ + NH₃ ⇌ [Mg(NH₃)(H₂O)₅]²⁺ + H₂O.", "ωB97M-V": 2.1, "PBE0-D3(BJ)": 2.1, "r²SCAN-D4": 1.5}, {"member": "Ca", "note": "[Ca(H₂O)₈]²⁺ + NH₃ ⇌ [Ca(NH₃)(H₂O)₇]²⁺ + H₂O.", "ωB97M-V": 2.3, "PBE0-D3(BJ)": 1.7, "r²SCAN-D4": 1.4}, {"member": "Mn", "note": "[Mn(H₂O)₆]²⁺ + NH₃ ⇌ [Mn(NH₃)(H₂O)₅]²⁺ + H₂O.", "ωB97M-V": 3.8, "PBE0-D3(BJ)": 3.6, "r²SCAN-D4": 3.3}, {"member": "Fe", "note": "[Fe(H₂O)₆]²⁺ + NH₃ ⇌ [Fe(NH₃)(H₂O)₅]²⁺ + H₂O.", "ωB97M-V": 3.7, "PBE0-D3(BJ)": 4.3, "r²SCAN-D4": 3.6}, {"member": "Co", "note": "[Co(H₂O)₆]²⁺ + NH₃ ⇌ [Co(NH₃)(H₂O)₅]²⁺ + H₂O.", "ωB97M-V": 5.0, "PBE0-D3(BJ)": 5.6, "r²SCAN-D4": 5.1}, {"member": "Ni", "note": "[Ni(H₂O)₆]²⁺ + NH₃ ⇌ [Ni(NH₃)(H₂O)₅]²⁺ + H₂O.", "ωB97M-V": 5.3, "PBE0-D3(BJ)": 6.1, "r²SCAN-D4": 5.3}, {"member": "Cu", "note": "[Cu(H₂O)₆]²⁺ + NH₃ ⇌ [Cu(NH₃)(H₂O)₄]²⁺ + 2 H₂O.", "ωB97M-V": 7.1, "PBE0-D3(BJ)": 8.5, "r²SCAN-D4": 7.3}, {"member": "Zn", "note": "[Zn(H₂O)₆]²⁺ + NH₃ ⇌ [Zn(NH₃)(H₂O)₅]²⁺ + H₂O.", "ωB97M-V": 5.2, "PBE0-D3(BJ)": 5.4, "r²SCAN-D4": 4.9, "CCSD(T)": 5.3}, {"member": "Sr", "note": "[Sr(H₂O)₉]²⁺ + NH₃ ⇌ [Sr(NH₃)(H₂O)₈]²⁺ + H₂O.", "ωB97M-V": 0.9, "PBE0-D3(BJ)": 2.1, "r²SCAN-D4": 0.9}, {"member": "Ru", "note": "[Ru(H₂O)₆]²⁺ + NH₃ ⇌ [Ru(NH₃)(H₂O)₅]²⁺ + H₂O. Its record lists a doubt.", "ωB97M-V": 9.1, "PBE0-D3(BJ)": 10.3, "r²SCAN-D4": 9.8, "CCSD(T)": 9.7}, {"member": "Pd", "note": "[Pd(H₂O)₄]²⁺ + NH₃ ⇌ [Pd(NH₃)(H₂O)₃]²⁺ + H₂O. Its record lists a doubt.", "ωB97M-V": 10.3, "PBE0-D3(BJ)": 11.0, "r²SCAN-D4": 10.2, "CCSD(T)": 11.1}, {"member": "Sn", "note": "[Sn(H₂O)₅]²⁺ + NH₃ ⇌ [Sn(NH₃)(H₂O)₄]²⁺ + H₂O.", "ωB97M-V": 4.8, "PBE0-D3(BJ)": 5.2, "r²SCAN-D4": 4.5, "CCSD(T)": 5.2}, {"member": "Ba", "note": "[Ba(H₂O)₉]²⁺ + NH₃ ⇌ [Ba(NH₃)(H₂O)₈]²⁺ + H₂O.", "ωB97M-V": 1.5, "PBE0-D3(BJ)": 2.5, "r²SCAN-D4": 1.5}, {"member": "Pt", "note": "[Pt(H₂O)₄]²⁺ + NH₃ ⇌ [Pt(NH₃)(H₂O)₃]²⁺ + H₂O.", "ωB97M-V": 12.4, "PBE0-D3(BJ)": 13.8, "r²SCAN-D4": 13.2, "CCSD(T)": 13.4}, {"member": "Hg", "note": "[Hg(H₂O)₆]²⁺ + NH₃ ⇌ [Hg(NH₃)(H₂O)₅]²⁺ + H₂O.", "ωB97M-V": 8.9, "PBE0-D3(BJ)": 10.5, "r²SCAN-D4": 9.2, "CCSD(T)": 10.1}, {"member": "Pb", "note": "[Pb(H₂O)₆]²⁺ + NH₃ ⇌ [Pb(NH₃)(H₂O)₅]²⁺ + H₂O.", "ωB97M-V": 3.7, "PBE0-D3(BJ)": 3.3, "r²SCAN-D4": 3.5}], "agreement": {"margin": 0.5, "all methods": {"on_each_member's_sign": {"agree": 16, "disagree": 0}, "on_each_pair's_order": {"agree": 102, "disagree": 1, "too_close_to_tell": 17}}, "PBE0-D3(BJ) against ωB97M-V": {"on_each_member's_sign": {"agree": 16, "disagree": 0}, "on_each_pair's_order": {"agree": 103, "disagree": 1, "too_close_to_tell": 16}, "mean_difference": 0.619, "mean_absolute_difference_as_percent_of_the_mean_size": 14.3, "mean_absolute_difference_in_changes_between_members_as_percent_of_their_mean_size": 20.8}, "r²SCAN-D4 against ωB97M-V": {"on_each_member's_sign": {"agree": 16, "disagree": 0}, "on_each_pair's_order": {"agree": 105, "disagree": 0, "too_close_to_tell": 15}, "mean_difference": -0.0563, "mean_absolute_difference_as_percent_of_the_mean_size": 5.9, "mean_absolute_difference_in_changes_between_members_as_percent_of_their_mean_size": 13.0}, "CCSD(T) against ωB97M-V": {"on_each_member's_sign": {"agree": 6, "disagree": 0}, "on_each_pair's_order": {"agree": 13, "disagree": 0, "too_close_to_tell": 2}, "mean_difference": 0.683, "mean_absolute_difference_as_percent_of_the_mean_size": 8.1, "mean_absolute_difference_in_changes_between_members_as_percent_of_their_mean_size": 14.0}}}, {"quantity": "log₁₀ K of binding, with no outer waters", "methods_and_checks": ["Single points in def2-TZVPD and SMD water, with any CCSD(T) in a local approximation (DLPNO) and near its basis limit, on B3LYP-D4's structures and vibrations of the lowest forms that a learned potential proposed, at 25 °C. Each species' form was chosen by ωB97M-V, allowing for outer waters, and so needn't be its lowest without them, or in another method. Against 553 binding constants that were measured, or follow from measured constants, ωB97M-V's values with no outer waters were 9.3 powers of ten off on average (185% of their mean size), with a mean error of +9.3. The other methods' average misses were: PBE0-D3(BJ) 10.0, r²SCAN-D4 10.1, LC-ωPBE-D3(BJ) 10.4, CCSD(T) 9.1 (on 188). Between like-charged cases that differ only in the ion or the ligand, the 2741 changes were off by 121% of their measured mean size, and 93% of the 1754 of a power of ten or more had the right sign. Within one oxidation state, the 2708 changes were off by 120% of their measured mean size, and 93% of the 1736 of a power of ten or more had the right sign. The check of ωB97M-V, whose marks were 2 powers of ten, 50% and 85%, was missed."], "members": [{"member": "Mg", "note": "[Mg(H₂O)₆]²⁺ + NH₃ ⇌ [Mg(NH₃)(H₂O)₅]²⁺ + H₂O.", "ωB97M-V": 1.7, "PBE0-D3(BJ)": 2.3, "r²SCAN-D4": 1.8, "LC-ωPBE-D3(BJ)": 2.4}, {"member": "Ca", "note": "[Ca(H₂O)₉]²⁺ + NH₃ ⇌ [Ca(NH₃)(H₂O)₇]²⁺ + 2 H₂O.", "ωB97M-V": 4.1, "PBE0-D3(BJ)": 4.9, "r²SCAN-D4": 3.8, "LC-ωPBE-D3(BJ)": 5.5}, {"member": "Mn", "note": "[Mn(H₂O)₆]²⁺ + NH₃ ⇌ [Mn(NH₃)(H₂O)₆]²⁺.", "ωB97M-V": 0.0, "PBE0-D3(BJ)": 0.0, "r²SCAN-D4": 0.4, "LC-ωPBE-D3(BJ)": -0.2}, {"member": "Fe", "note": "[Fe(H₂O)₆]²⁺ + NH₃ ⇌ [Fe(NH₃)(H₂O)₅]²⁺ + H₂O.", "ωB97M-V": 4.5, "PBE0-D3(BJ)": 5.2, "r²SCAN-D4": 4.8, "LC-ωPBE-D3(BJ)": 5.4}, {"member": "Co", "note": "[Co(H₂O)₆]²⁺ + NH₃ ⇌ [Co(NH₃)(H₂O)₅]²⁺ + H₂O.", "ωB97M-V": 4.8, "PBE0-D3(BJ)": 5.5, "r²SCAN-D4": 5.1, "LC-ωPBE-D3(BJ)": 5.8}, {"member": "Ni", "note": "[Ni(H₂O)₆]²⁺ + NH₃ ⇌ [Ni(NH₃)(H₂O)₅]²⁺ + H₂O.", "ωB97M-V": 6.7, "PBE0-D3(BJ)": 7.5, "r²SCAN-D4": 7.0, "LC-ωPBE-D3(BJ)": 7.9}, {"member": "Cu", "note": "[Cu(H₂O)₆]²⁺ + NH₃ ⇌ [Cu(NH₃)(H₂O)₄]²⁺ + 2 H₂O.", "ωB97M-V": 7.4, "PBE0-D3(BJ)": 8.6, "r²SCAN-D4": 8.1, "LC-ωPBE-D3(BJ)": 9.8}, {"member": "Zn", "note": "[Zn(H₂O)₆]²⁺ + NH₃ ⇌ [Zn(NH₃)(H₂O)₅]²⁺ + H₂O.", "ωB97M-V": 5.3, "PBE0-D3(BJ)": 5.9, "r²SCAN-D4": 5.4, "LC-ωPBE-D3(BJ)": 6.2, "CCSD(T)": 5.4}, {"member": "Sr", "note": "[Sr(H₂O)₉]²⁺ + NH₃ ⇌ [Sr(NH₃)(H₂O)₈]²⁺ + H₂O.", "ωB97M-V": -1.2, "PBE0-D3(BJ)": -0.6, "r²SCAN-D4": -1.2, "LC-ωPBE-D3(BJ)": -0.6}, {"member": "Ru", "note": "[Ru(H₂O)₆]²⁺ + NH₃ ⇌ [Ru(NH₃)(H₂O)₅]²⁺ + H₂O. Its record lists a doubt.", "ωB97M-V": 9.7, "PBE0-D3(BJ)": 11.1, "r²SCAN-D4": 10.7, "LC-ωPBE-D3(BJ)": 10.8, "CCSD(T)": 10.3}, {"member": "Pd", "note": "[Pd(H₂O)₄]²⁺ + NH₃ ⇌ [Pd(NH₃)(H₂O)₃]²⁺ + H₂O. Its record lists a doubt.", "ωB97M-V": 14.9, "PBE0-D3(BJ)": 16.2, "r²SCAN-D4": 15.7, "LC-ωPBE-D3(BJ)": 15.9, "CCSD(T)": 15.7}, {"member": "Sn", "note": "[Sn(H₂O)₅]²⁺ + NH₃ ⇌ [Sn(NH₃)(H₂O)₄]²⁺ + H₂O.", "ωB97M-V": 5.8, "PBE0-D3(BJ)": 6.6, "r²SCAN-D4": 6.1, "LC-ωPBE-D3(BJ)": 7.0, "CCSD(T)": 6.2}, {"member": "Ba", "note": "[Ba(H₂O)₉]²⁺ + NH₃ ⇌ [Ba(NH₃)(H₂O)₈]²⁺ + H₂O.", "ωB97M-V": -0.2, "PBE0-D3(BJ)": 0.3, "r²SCAN-D4": -0.3, "LC-ωPBE-D3(BJ)": 0.1}, {"member": "Pt", "note": "[Pt(H₂O)₄]²⁺ + NH₃ ⇌ [Pt(NH₃)(H₂O)₃]²⁺ + H₂O.", "ωB97M-V": 16.5, "PBE0-D3(BJ)": 17.9, "r²SCAN-D4": 17.3, "LC-ωPBE-D3(BJ)": 17.5, "CCSD(T)": 17.5}, {"member": "Hg", "note": "[Hg(H₂O)₆]²⁺ + NH₃ ⇌ [Hg(NH₃)(H₂O)₅]²⁺ + H₂O.", "ωB97M-V": 10.2, "PBE0-D3(BJ)": 11.5, "r²SCAN-D4": 10.7, "LC-ωPBE-D3(BJ)": 11.4, "CCSD(T)": 11.5}, {"member": "Pb", "note": "[Pb(H₂O)₆]²⁺ + NH₃ ⇌ [Pb(NH₃)(H₂O)₅]²⁺ + H₂O.", "ωB97M-V": 3.5, "PBE0-D3(BJ)": 4.4, "r²SCAN-D4": 3.8, "LC-ωPBE-D3(BJ)": 4.3, "CCSD(T)": 3.6}], "agreement": {"margin": 0.5, "all methods": {"on_each_member's_sign": {"agree": 14, "disagree": 0, "too_close_to_tell": 2}, "on_each_pair's_order": {"agree": 111, "disagree": 0, "too_close_to_tell": 9}}, "PBE0-D3(BJ) against ωB97M-V": {"on_each_member's_sign": {"agree": 14, "disagree": 0, "too_close_to_tell": 2}, "on_each_pair's_order": {"agree": 113, "disagree": 0, "too_close_to_tell": 7}, "mean_difference": 0.85, "mean_absolute_difference_as_percent_of_the_mean_size": 14.1, "mean_absolute_difference_in_changes_between_members_as_percent_of_their_mean_size": 7.6}, "r²SCAN-D4 against ωB97M-V": {"on_each_member's_sign": {"agree": 14, "disagree": 0, "too_close_to_tell": 2}, "on_each_pair's_order": {"agree": 113, "disagree": 0, "too_close_to_tell": 7}, "mean_difference": 0.344, "mean_absolute_difference_as_percent_of_the_mean_size": 6.5, "mean_absolute_difference_in_changes_between_members_as_percent_of_their_mean_size": 7.1}, "LC-ωPBE-D3(BJ) against ωB97M-V": {"on_each_member's_sign": {"agree": 14, "disagree": 0, "too_close_to_tell": 2}, "on_each_pair's_order": {"agree": 112, "disagree": 0, "too_close_to_tell": 8}, "mean_difference": 0.969, "mean_absolute_difference_as_percent_of_the_mean_size": 16.5, "mean_absolute_difference_in_changes_between_members_as_percent_of_their_mean_size": 9.9}, "CCSD(T) against ωB97M-V": {"on_each_member's_sign": {"agree": 7, "disagree": 0}, "on_each_pair's_order": {"agree": 19, "disagree": 0, "too_close_to_tell": 2}, "mean_difference": 0.614, "mean_absolute_difference_as_percent_of_the_mean_size": 6.5, "mean_absolute_difference_in_changes_between_members_as_percent_of_their_mean_size": 9.3}}}, {"quantity": "the product's shortest bond from the centre to that ligand, in Å", "methods_and_checks": ["B3LYP-D4 in C-PCM water, with no outer waters. Each species' form was chosen by ωB97M-V, allowing for outer waters, and so needn't be its lowest without them, or in another method."], "members": [{"member": "Mg", "note": "In [Mg(NH₃)(H₂O)₅]²⁺.", "B3LYP-D4": 2.158}, {"member": "Ca", "note": "In [Ca(NH₃)(H₂O)₇]²⁺.", "B3LYP-D4": 2.544}, {"member": "Mn", "note": "In [Mn(NH₃)(H₂O)₆]²⁺.", "B3LYP-D4": 2.205}, {"member": "Fe", "note": "In [Fe(NH₃)(H₂O)₅]²⁺.", "B3LYP-D4": 2.146}, {"member": "Co", "note": "In [Co(NH₃)(H₂O)₅]²⁺.", "B3LYP-D4": 2.113}, {"member": "Ni", "note": "In [Ni(NH₃)(H₂O)₅]²⁺.", "B3LYP-D4": 2.062}, {"member": "Cu", "note": "In [Cu(NH₃)(H₂O)₄]²⁺.", "B3LYP-D4": 1.979}, {"member": "Zn", "note": "In [Zn(NH₃)(H₂O)₅]²⁺.", "B3LYP-D4": 2.079}, {"member": "Sr", "note": "In [Sr(NH₃)(H₂O)₈]²⁺.", "B3LYP-D4": 2.722}, {"member": "Ru", "note": "In [Ru(NH₃)(H₂O)₅]²⁺.", "B3LYP-D4": 2.099}, {"member": "Pd", "note": "In [Pd(NH₃)(H₂O)₃]²⁺.", "B3LYP-D4": 2.011}, {"member": "Sn", "note": "In [Sn(NH₃)(H₂O)₄]²⁺.", "B3LYP-D4": 2.301}, {"member": "Ba", "note": "In [Ba(NH₃)(H₂O)₈]²⁺.", "B3LYP-D4": 2.929}, {"member": "Pt", "note": "In [Pt(NH₃)(H₂O)₃]²⁺.", "B3LYP-D4": 2.023}, {"member": "Hg", "note": "In [Hg(NH₃)(H₂O)₅]²⁺.", "B3LYP-D4": 2.18}, {"member": "Pb", "note": "In [Pb(NH₃)(H₂O)₅]²⁺.", "B3LYP-D4": 2.459}]}]}